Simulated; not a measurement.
{"property": "energy of a planar fault", "host": "Pd", "host_structure": "fcc", "fault": "coherent twin boundary on (1 1 1)", "series": ["The coherent twin boundary on (1 1 1) in fcc crystals", "Planar faults in fcc Pd"], "definition": "The energy is the excess over the perfect crystal, for each unit of the fault's area.", "method": "r²SCAN, with plane waves and PAW, in a periodic cell of 16 atoms with no vacuum, and two boundaries in its 36 Å. The stacking defines the structure, so none was searched for. The atoms and the cell relaxed along the normal, keeping the threefold symmetry. The plane waves faded out smoothly about a cutoff of 390 eV, with Gaussian smearing of 0.2 eV, and energies are taken to zero width. It was relaxed on 22×22×2 k-points, and its energy is on 40×40×3. r²SCAN gives the perfect crystal a moment of up to 0.39 μB an atom, though it isn't a magnet, so every run was without spin. PBEsol, RPBE and LDA repeated it as single points on r²SCAN's structures, at 360, 360 and 360 eV. The structures were scaled by 0.992 for PBEsol, 1.018 for RPBE and 0.982 for LDA, which brings the pure host to that functional's own volume. There is no spin–orbit coupling, and no vibration or temperature. Neighbours are listed out to 3.37 Å, or to 1.22 times the nearest one's distance if that is more.", "known_errors": "Against measured intrinsic faults in eight fcc metals, three of them from compilations, the median error was 7% (11 mJ/m²) in r²SCAN, 9% in PBEsol and 21% in RPBE. Other stackings weren't checked, nor any hcp metal but Co. Cells half as long again moved 14 faults' energies by 1.2 mJ/m² (0.5%) on average, and at most by 9 (2.5%). A metal's expansion is an estimate, corrected by the finer mesh's stress and a guessed stiffness, and can differ by 0.05 Å from its relaxed structure's.", "fault_energy_mJ_per_m2": {"r2SCAN": 77.3, "PBEsol": 80.0, "RPBE": 62.0, "LDA": 86.9}, "agreement": "The methods agree on the sign. They span 24.9, or 33% of their mean size.", "at_the_fault_r2SCAN": {"energy_for_each_cell_of_the_plane_meV": 31.9, "area_of_that_cell_ang2": 6.62, "on_the_coarser_mesh_mJ_per_m2": 77.6, "expansion_along_the_normal_ang": 0.02, "before_relaxing_mJ_per_m2": 79.2, "layers_by_cubic_or_hexagonal_stacking": "cccchccccccchccc", "nearest_inequivalent_atoms": [{"element": "Pd", "height_ang": -4.53, "stacking": "cubic", "neighbours_ang": "12 Pd at 2.764", "bader_charge_e": 0.0}, {"element": "Pd", "height_ang": -2.27, "stacking": "cubic", "neighbours_ang": "9 Pd at 2.764, 3 Pd at 2.775", "bader_charge_e": 0.0}, {"element": "Pd", "height_ang": 0.0, "stacking": "hexagonal", "neighbours_ang": "6 Pd at 2.765, 6 Pd at 2.775", "bader_charge_e": 0.0}]}, "perfect_crystal_r2SCAN": {"space_group": "Fm-3m (225)", "unstrained_cell_to_which_the_indices_refer": {"a_ang": 3.91, "b_ang": 3.91, "c_ang": 3.91, "alpha": 90.0, "beta": 90.0, "gamma": 90.0}, "bulk_modulus_at_fixed_shape_and_sites_GPa": 184, "atoms": [{"element": "Pd", "neighbours_ang": "12 Pd at 2.765", "bader_charge_e": 0.0}]}, "structure_r2SCAN": {"space_group": "P6_3/mmc (194)", "cell_ang": [[2.765, 0.0, 0.0], [1.382, 2.394, 0.0], [0.0, 0.0, 36.156]], "atoms_ang": ["Pd 0.000 0.000 -0.018", "Pd 2.765 1.596 2.239", "Pd 1.382 0.798 4.496", "Pd 0.000 0.000 6.751", "Pd 2.765 1.596 9.021", "Pd 0.000 0.000 11.290", "Pd 1.382 0.798 13.546", "Pd 2.765 1.596 15.803", "Pd 0.000 0.000 18.060", "Pd 1.382 0.798 20.317", "Pd 2.765 1.596 22.574", "Pd 0.000 0.000 24.829", "Pd 1.382 0.798 27.099", "Pd 0.000 0.000 29.368", "Pd 2.765 1.596 31.624", "Pd 1.382 0.798 33.881"]}, "run_times": ["r²SCAN relaxation of the perfect crystal, in the DFT code (1 atoms): 13 s on 8 vCPUs (AMD EPYC).", "r²SCAN relaxation of a fault, with single points of it and of the perfect crystal, in the DFT code (16 atoms): 293 s on 16 vCPUs (Intel Xeon).", "PBEsol search for the perfect crystal's volume, in the DFT code (1 atoms): 3 s on 8 vCPUs (AMD EPYC).", "PBEsol single points on r²SCAN's structures, in the DFT code (16 atoms): 83 s on 16 vCPUs (Intel Xeon).", "RPBE search for the perfect crystal's volume, in the DFT code (1 atoms): 6 s on 8 vCPUs (AMD EPYC).", "RPBE single points on r²SCAN's structures, in the DFT code (16 atoms): 90 s on 16 vCPUs (Intel Xeon).", "LDA search for the perfect crystal's volume, in the DFT code (1 atoms): 5 s on 8 vCPUs (AMD EPYC).", "LDA single points on r²SCAN's structures, in the DFT code (16 atoms): 40 s on 16 vCPUs (AMD EPYC)."]}